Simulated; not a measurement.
{"formula": "NaCu3Te2", "space_group": "R-3m", "property": "effective masses", "method": {"name": "r²SCAN without spin–orbit coupling or phonons, as the bare bands' conductivity masses, averaged over each edge's carriers at 300 K", "program": "The DFT code and BoltzTraP2 26.3.1", "known_error": "In our tests against HSE06 with spin–orbit coupling, r²SCAN's mean masses were 8% off for the electrons of 12 semiconductors and 13% off for the holes of nine, which were mostly too light."}, "notes": ["A carrier's mass is the harmonic mean over directions.", "The distance to the next band is the least at one k-point, among the states within 0.1 eV of the edge.", "Spin–orbit coupling on its heavy atoms can change the masses markedly.", "Spin–orbit coupling splits a degenerate valence top, and can make the holes' density-of-states mass lighter.", "The remaining notes are on the crystal's structure and ground state.", "r²SCAN puts Cu's and Ag's filled d levels too high, so such a compound's gap is typically 0.6 to 1.1 eV too narrow, and can close.", "With spin–orbit coupling a gap in r²SCAN is usually too narrow, so it needn't be nearer the real one than the gap without."], "structure": {"cell": {"a": 4.246, "c": 23.777}, "sites": [["Na", "3a", 0, 0, 0], ["Cu", "3b", 0, 0, 0.5], ["Cu", "6c", 0, 0, 0.1338], ["Te", "6c", 0, 0, 0.2458]], "relaxed_in": "r²SCAN", "starting_structure": "a calculated one from the Materials Project"}, "values": {"electron_mass_mₑ": 0.13, "electron_masses_by_direction_mₑ": {"in the ab plane": 0.13, "along c": 0.12}, "electron_density_of_states_mass_mₑ": 0.12, "effective_density_of_conduction_states_at_300_K_per_cm3": 1e+18, "conduction_bottom_at": "Γ", "distance_to_the_next_conduction_band_eV": 1.15, "hole_mass_mₑ": 1.2, "hole_masses_by_direction_mₑ": {"in the ab plane": 0.87, "along c": 3.9}, "hole_density_of_states_mass_mₑ": 2.9, "effective_density_of_valence_states_at_300_K_per_cm3": 1.2e+20, "valence_top_at": "Γ", "distance_to_the_next_valence_band_eV": 0.0}, "ground_state": {"method": "r²SCAN", "program": "dft", "energy_above_hull_meV_per_atom": 59, "magnetic_order": "none"}, "notes_on_the_results": {"notes": ["Two bands meet at the valence top.", "The remaining notes are on the crystal's structure and ground state.", "The crystal's relaxation began in space group R3m with 6 atoms in the primitive cell, and ended within 0.03 Å of the higher symmetry of space group R-3m.", "Another structure of this formula, one from Alexandria in space group C2/m, lies 24 meV per atom below the crystal."]}, "run_times": {"this_property": ["r²SCAN single point with band energies, 5 runs (6 atoms, 242 k-points): from 7 s (bands at 1 k-point) to 22 s (bands at 252 k-points) on 4 vCPUs (AMD EPYC), summing to 78 s.", "r²SCAN single point with band energies, 2 runs (6 atoms, 242 k-points, bands at 320 k-points): 7 to 11 s each on 16 vCPUs (AMD EPYC).", "BoltzTraP2, band interpolation and Boltzmann transport (6 atoms, 5 bands, 672 irreducible k-points): 27 s on 4 vCPUs (AMD EPYC).", "Together these used 12 vCPU-minutes."]}}